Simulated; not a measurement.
{"formula": "Ce2PaHfN4", "space_group": "P2/m", "property": "magnetic ground state among collinear orders", "method": {"name": "r²SCAN", "program": "dft", "known_error": "On compounds of Ce, Yb and the actinides in our tests, it told rightly whether a magnet has a net moment or is an antiferromagnet in 29 of 41, and gave moments to 30 of 43 that have no magnetic order. Its competing phases and elements may have used any of our builds. Put on one zero, their energies agreed within 0.13 meV per atom in nine of ten, but about one magnetic run in fifty ended in another state."}, "notes": ["The moments are spins alone, and a site's is that within a sphere whose radius is about 0.4 of its atom's shortest bond.", "A label such as Ce1 counts that element's sites, in the structure's order.", "The values with spin–orbit coupling rest on a further run, with no atom moved and the spins started along c. All the others leave it out.", "Few compounds of Pa have been made, so a missing competing phase is likelier than usual.", "r²SCAN leaves the 4f electron of trivalent Ce at the Fermi level, which can make an insulator a metal. A partly filled 4f shell has several states in r²SCAN, and a calculation can end in one that is up to 0.1 eV per atom above the lowest.", "DFT can miss strong correlation in the 5f bands of protactinium, so the real states at the Fermi level may be quite different.", "r²SCAN can give a metal moments that are too large, or that the real one lacks, and can choose the wrong order.", "The moment on Ce is the spin alone, without the orbital moment, which opposes the spin and is usually larger."], "caution": "Some of these results are doubtful; see the notes after them.", "values": {"magnetic_order": "antiferromagnetic", "kind_of_order_is_decided_in_this_method": true, "net_moment_μB_per_formula_unit": 0.0, "site_moments_μB": {"Ce1": [0.6, -0.6], "Ce2": [0.48, -0.48]}, "with_spin_orbit": {"sizes_of_spin_moments_μB": {"Ce": {"from": 0.44, "to": 0.56}}}, "without_it_on_the_same_k_points": {"sizes_of_spin_moments_μB": {"Ce": {"from": 0.49, "to": 0.6}}}, "list_of_orders": [{"order": "the ground state's order (spins opposed in all of the Ce1–Ce1 pairs at 3.43 Å, none of the Ce2–Ce2 pairs at 3.43 Å, half of the Ce1–Ce2 pairs at 3.43 Å, all of the Ce1–Ce1 pairs at 5.95 Å and none at 6.08 Å)", "energy_meV_per_magnetic_atom": -4.0}, {"order": "spins opposed in all of the Ce1–Ce1 pairs at 3.43 Å, none of the Ce2–Ce2 pairs at 3.43 Å, half of the Ce1–Ce2 pairs at 3.43 Å, all of the Ce1–Ce1 pairs at 5.95 Å and all at 6.08 Å", "energy_meV_per_magnetic_atom": -2.9}, {"order": "spins opposed in all of the Ce1–Ce1 pairs at 3.43 Å, all of the Ce2–Ce2 pairs at 3.43 Å, half of the Ce1–Ce2 pairs at 3.43 Å, all of the Ce1–Ce1 pairs at 5.95 Å and none at 6.08 Å", "energy_meV_per_magnetic_atom": -2.2}, {"order": "spins opposed in none of the Ce1–Ce1 pairs at 3.43 Å, none of the Ce2–Ce2 pairs at 3.43 Å, all of the Ce1–Ce2 pairs at 3.43 Å, none of the Ce1–Ce1 pairs at 5.95 Å and none at 6.08 Å", "energy_meV_per_magnetic_atom": 0}]}, "structure": {"cell": {"a": 5.946, "b": 3.421, "c": 6.073, "beta": 108.4}, "sites": [["Ce", "1a", 0, 0, 0], ["Ce", "1e", 0.5, 0.5, 0], ["Pa", "1f", 0, 0.5, 0.5], ["Hf", "1g", 0.5, 0, 0.5], ["N", "2m", 0.254, 0, 0.7145], ["N", "2n", 0.2738, 0.5, 0.2904]], "relaxed_in": "r²SCAN", "starting_structure": "a calculated one from the Alexandria database"}, "ground_state": {"method": "r²SCAN", "program": "dft", "energy_above_hull_meV_per_atom": 15}, "notes_on_the_results": {"notes": ["By their coarse meshes of k-points, the list's energies can be several meV off.", "Spins are opposed in all of the Ce1–Ce1 pairs at 3.42 Å and in none of the Ce2–Ce2 pairs at 3.42 Å.", "This is the lowest state found from 16 collinear starts. The list's distances and energies, per Ce, are from rougher runs with fewer k-points, on the structure relaxed from parallel spins. With the two compared states relaxed and with the full k-points, this state lies 4.3 meV per Ce below the state that parallel spins led to. Some spins of a parallel start turned over by themselves, so there is no relaxed parallel state to compare with. The list leaves out further states, from −2.1 up."]}}